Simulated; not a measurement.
{"material": "amorphous La₄₀Nb₃₇Ba₂₃ oxide", "family": "optical oxide films and glasses", "design": {"base": "Ba", "second": "Nb", "second_percent": 37, "third": "La", "third_percent": 40, "fourth": null, "fourth_percent": 0}, "nominal_atomic_percent": {"Ba": 8.35, "La": 14.52, "Nb": 13.43, "O": 63.7}, "method": "One cell of this glass, which learned potentials quenched from the melt and DFT then relaxed. One cell's values scatter about the glass's. Springs kept the hot anions from pairing. So fast a quench leaves more disorder than a real glass has, and the composition may really crystallise or unmix. VASP then calculated the cells in r²SCAN+rVV10 at one k-point, without spin. A cell counts as relaxed if no force is over 0.15 eV/Å. A learned potential proposes how the ions follow a strain or a field, and directions in which it slides are pinned. That can leave one cell's modulus a fifth too high. The moduli are Voigt's averages, an upper bound. Neighbours are counted within 1.32 times the cation's usual distance to its three nearest anions, and their means are over the cations. The mean bond length averages each kind of bond's median. The formation energy is from the elements' crystals and molecules, whose runs had their own cutoff and k-meshes, with no correction. The electrons' responses are plain r²SCAN's. The spectrum is of independent electrons on a finer mesh, with the empty bands raised by HSE06's shift. Tauc's line is fitted where α is 30,000 to 200,000 per cm, and no gap is given where it ends well below the cells' lowest transitions. The index is at 633 nm, from ε∞ in a finite field, with that spectrum's dispersion.", "check_against_measurements": {"summary": "Against measurements on dense films and bulk glasses of oxides and oxynitrides, this method's mean error, and its root-mean-square error in a change, were: density 1% low and 5% (45 cases); Young's modulus 18% low and 21% (29 cases); index 1% high and 3% (34 cases); dielectric constant κ 3% low and 37% (76 cases); Tauc gap 13% low and 23% (31 cases, and 1 with no value). Over amorphous materials of all sorts, they were 1% high and 2% for 50 bond lengths, and 1% high and 13% for 53 coordination numbers. No formation energy or thermal conductivity was compared.", "properties": {"density": {"bar": "met", "least_change_taken_as_resolved": "12%"}, "Young's modulus": {"bar": "missed, with an error in a change of 21% (23% among films), against a bar of 11% and 64% for predicting no change", "least_change_taken_as_resolved": "26%"}, "refractive index": {"bar": "missed, with an error in a change of 4.1% among films, against a bar of 3.5% and 19% for predicting no change", "least_change_taken_as_resolved": "7%"}, "dielectric constant κ": {"bar": "missed, with an error in a change of 37% (45% among films), against a bar of 15% and 90% for predicting no change", "least_change_taken_as_resolved": "57%"}, "Tauc gap": {"bar": "missed, with an error in a change of 23%, against a bar of 9% and 39% for predicting no change", "least_change_taken_as_resolved": "26%"}, "mean bond length": {"bar": "missed, with an error in a change of 2.7% among films, against a bar of 2% and 22% for predicting no change", "least_change_taken_as_resolved": "4%"}, "mean coordination number": {"bar": "missed, with an error in a change of 13% (15% among films), against a bar of 10% and 69% for predicting no change", "least_change_taken_as_resolved": "17%"}}}, "known_limit": "In the comparison with measurements, five of nine films with much La or Zr had a calculated κ of 1.6 to 1.8 times the measured one, though two of LaLuO₃ had a third too little. So a rise in κ that comes from adding either may not be real.", "atoms_in_the_cell": {"Ba": 8, "La": 14, "Nb": 14, "O": 64}, "density_g_per_cm3": 5.409, "youngs_modulus_gpa": 56.132, "mean_coordination": 6.389, "mean_bond_length_angstrom": 2.373, "formation_energy_ev_per_atom": -3.338, "static_dielectric_constant": 18.689, "refractive_index": 1.997, "tauc_gap_ev": 4.719, "bulk_modulus_gpa": 63.532, "shear_modulus_gpa": 20.747, "electronic_dielectric_constant": 3.858, "hse06_gap_between_levels_at_gamma_ev": 4.643, "failures": [], "structure_from_the_learned_potential": {"cubic_cell_side_angstrom": 11.923, "positions_angstrom": {"Ba": [[9.691, 5.5, 8.887], [0.96, 8.358, 6.949], [6.146, 11.253, 11.694], [10.786, 3.427, 0.494], [9.593, 5.881, 4.666], [11.32, 1.761, 7.495], [4.884, 5.393, 4.427], [1.179, 6.874, 2.278]], "La": [[7.547, 9.353, 3.325], [11.469, 2.422, 3.789], [11.794, 8.349, 10.588], [8.07, 2.337, 5.656], [5.209, 1.051, 3.365], [3.526, 8.402, 10.607], [10.768, 10.42, 1.626], [4.749, 2.953, 10.969], [4.978, 5.437, 8.098], [6.506, 6.591, 0.909], [1.515, 5.283, 10.047], [2.313, 11.757, 9.477], [8.294, 10.868, 7.663], [2.124, 11.589, 5.355]], "Nb": [[10.697, 10.902, 5.21], [9.795, 6.622, 0.907], [7.265, 7.582, 6.787], [7.812, 2.548, 9.415], [2.382, 3.618, 1.765], [2.29, 0.327, 1.257], [1.224, 4.653, 6.382], [7.417, 8.347, 9.954], [4.553, 8.999, 7.489], [10.331, 0.284, 10.63], [4.991, 1.756, 7.205], [8.485, 0.785, 2.301], [7.267, 3.756, 2.131], [4.146, 9.456, 2.475]], "O": [[2.747, 8.676, 3.31], [9.818, 0.925, 0.356], [8.491, 5.104, 0.884], [5.433, 8.034, 2.491], [2.113, 3.736, 11.862], [6.165, 7.452, 8.78], [10.015, 3.384, 5.242], [3.305, 9.699, 6.363], [8.508, 8.244, 8.172], [1.571, 0.156, 7.467], [3.304, 5.124, 2.337], [10.538, 10.424, 10.994], [3.853, 9.804, 0.681], [10.284, 0.489, 2.963], [5.399, 3.442, 6.595], [5.967, 4.151, 0.815], [0.472, 4.15, 8.04], [9.319, 0.308, 6.018], [10.469, 10.034, 6.839], [8.364, 7.78, 1.703], [0.75, 4.133, 2.524], [0.437, 10.004, 4.902], [11.865, 0.586, 5.192], [6.033, 8.375, 11.287], [8.08, 8.001, 5.181], [5.542, 10.618, 3.146], [8.995, 2.821, 2.45], [6.692, 1.039, 7.47], [6.477, 3.898, 9.419], [4.417, 10.105, 9.023], [3.113, 11.537, 2.823], [0.024, 1.0, 10.107], [3.36, 0.681, 11.655], [7.079, 5.424, 3.016], [1.238, 3.099, 5.401], [10.915, 5.865, 11.42], [2.968, 5.224, 6.605], [9.143, 3.24, 10.454], [10.616, 5.89, 2.361], [1.66, 9.578, 9.792], [8.292, 10.955, 1.558], [5.378, 7.27, 6.322], [3.501, 7.617, 8.317], [4.283, 0.921, 5.681], [6.404, 3.091, 3.747], [9.791, 9.93, 3.838], [7.694, 10.172, 9.934], [8.605, 7.265, 10.892], [1.781, 7.133, 11.44], [7.744, 5.802, 6.866], [8.689, 3.0, 7.779], [6.862, 1.606, 1.514], [0.104, 6.861, 8.911], [6.57, 1.468, 10.418], [6.381, 9.57, 6.967], [3.989, 1.789, 8.77], [3.812, 4.931, 9.951], [3.676, 2.23, 2.015], [1.12, 1.687, 1.775], [11.057, 8.2, 0.979], [9.166, 0.648, 9.205], [7.582, 0.489, 3.882], [1.036, 11.003, 0.78], [0.256, 6.031, 5.584]]}}, "structure_relaxed_by_dft": {"cubic_cell_side_angstrom": 11.812, "positions_angstrom": {"Ba": [[9.553, 5.39, 8.736], [0.989, 8.343, 6.764], [5.985, 11.063, 11.605], [10.824, 3.382, 0.47], [9.545, 5.952, 4.529], [11.167, 1.647, 7.44], [4.892, 5.417, 4.295], [1.173, 6.871, 2.182]], "La": [[7.493, 9.229, 3.226], [11.393, 2.459, 3.768], [11.616, 8.289, 10.354], [8.062, 2.406, 5.609], [5.222, 1.036, 3.366], [3.47, 8.204, 10.49], [10.699, 10.349, 1.518], [4.709, 2.952, 10.913], [4.884, 5.422, 8.087], [6.376, 6.457, 0.856], [1.524, 5.236, 9.801], [2.233, 11.637, 9.492], [8.308, 10.691, 7.516], [2.144, 11.583, 5.327]], "Nb": [[10.626, 10.847, 4.983], [9.696, 6.521, 0.804], [7.157, 7.486, 6.701], [7.699, 2.358, 9.298], [2.417, 3.655, 1.699], [2.291, 0.36, 1.296], [0.992, 4.619, 6.459], [7.347, 8.266, 9.857], [4.522, 8.995, 7.43], [10.147, 0.462, 10.563], [4.921, 1.867, 7.174], [8.456, 0.751, 2.29], [7.277, 3.699, 2.104], [4.082, 9.291, 2.528]], "O": [[2.773, 8.461, 3.465], [9.871, 0.84, 0.581], [8.407, 4.928, 0.832], [5.388, 7.879, 2.517], [2.058, 3.674, 11.684], [6.058, 7.453, 8.656], [10.028, 3.48, 5.259], [3.334, 9.702, 6.25], [8.449, 8.109, 8.098], [1.546, 0.103, 7.462], [3.38, 5.184, 2.107], [10.431, 10.466, 10.813], [3.696, 9.51, 0.739], [10.201, 0.349, 3.139], [5.234, 3.548, 6.511], [5.899, 4.072, 0.848], [0.052, 4.088, 8.002], [9.25, 0.347, 5.922], [10.419, 9.937, 6.626], [8.277, 7.603, 1.678], [0.862, 4.177, 2.571], [0.484, 10.005, 4.656], [0.005, 0.656, 5.133], [5.943, 8.276, 11.179], [8.004, 7.971, 5.138], [5.511, 10.508, 3.015], [9.008, 2.755, 2.514], [6.657, 1.23, 7.515], [6.497, 3.839, 9.386], [4.367, 10.062, 8.991], [3.072, 11.384, 2.848], [11.791, 1.117, 10.08], [3.416, 0.671, 11.605], [7.069, 5.371, 2.993], [1.294, 3.123, 5.433], [10.771, 5.736, 11.181], [2.585, 5.1, 7.273], [9.114, 2.63, 10.486], [10.556, 5.745, 2.226], [1.618, 9.472, 9.674], [8.211, 10.831, 1.509], [5.28, 7.209, 6.219], [3.438, 7.603, 8.174], [4.307, 0.958, 5.656], [6.411, 3.065, 3.771], [9.756, 9.69, 3.704], [7.62, 10.072, 9.848], [8.482, 7.126, 10.806], [1.649, 7.039, 11.26], [7.625, 5.703, 6.717], [8.659, 3.017, 7.769], [6.848, 1.603, 1.52], [0.11, 6.805, 8.682], [6.386, 1.368, 10.307], [6.339, 9.517, 6.863], [3.865, 1.965, 8.7], [3.92, 5.201, 10.1], [3.647, 2.232, 2.05], [1.091, 1.713, 1.774], [10.912, 8.1, 0.863], [9.045, 0.54, 9.014], [7.524, 0.428, 3.861], [1.079, 10.936, 0.71], [0.287, 6.047, 5.48]]}}, "run_times": ["melt and quench on the learned potential PET-MAD-S 1.6 (with VASP's single points, to correct its pressure), 6 runs (99 to 102 atoms): 6,072 to 9,481 s each on 4 vCPUs (AMD EPYC).", "r²SCAN+rVV10 relaxation in VASP, 6 runs (99 to 102 atoms): 956 to 2,720 s each on 16 vCPUs (AMD EPYC).", "r²SCAN response to a field in VASP, 4 runs (99 to 102 atoms): 2,180 to 6,677 s each on 16 vCPUs (AMD EPYC, Intel Xeon).", "r²SCAN+rVV10 force constants in VASP, 4 runs (99 to 102 atoms): 1,048 to 2,239 s each on 16 vCPUs (AMD EPYC, Intel Xeon).", "r²SCAN+rVV10 elastic constants in VASP, 6 runs (99 to 102 atoms): 1,649 to 4,752 s each on 16 vCPUs (AMD EPYC, Intel Xeon).", "HSE06 levels in VASP, 4 runs (99 to 102 atoms): 283 to 1,268 s each on 16 vCPUs (AMD EPYC, Intel Xeon).", "r²SCAN optical spectrum in VASP, 4 runs (99 to 102 atoms): 913 to 3,313 s each on 16 vCPUs (AMD EPYC, Intel Xeon)."]}